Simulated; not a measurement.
{"formula": "Te", "space_group": "P3_121", "property": "electronic permittivity and Born charges", "method": {"name": "HSE06 perturbation theory, with the ions held, on the structure from r²SCAN+rVV10", "program": "dft", "known_error": "In our tests of HSE06 on 19 crystals without moments, the electronic permittivity was typically 2% from the measured one, and at worst 35% too low."}, "notes": ["The indices and the reflectance, at normal incidence, hold well below the gap and above the vibrations, and the polarisability is by Clausius and Mossotti's relation. A single permittivity is a mean over directions, and the single index and the reflectance follow from the mean electronic permittivity. The principal indices are listed lowest first, and the birefringence is their spread.", "Tensors have x along a and y in the plane of a and b, and a Born tensor is that of the atom at its site's listed position, with a row for each direction of the field.", "The structure's stability wasn't tested in HSE06.", "The remaining notes are on the crystal's structure and ground state.", "The ground state's two gaps alone don't show whether spin–orbit coupling has inverted the bands.", "With spin–orbit coupling a gap in r²SCAN+rVV10 is usually too narrow, unless the bands are inverted, so it needn't be nearer the real one than the gap without."], "caution": "Some of these results are doubtful; see the notes after them.", "values": {"electronic_permittivity": 26.0, "refractive_index": 5.1, "principal_refractive_indices": [4.638, 4.638, 5.916], "birefringence": 1.278, "reflectance_below_the_gap": 0.452, "electronic_polarisability_Å3_per_formula_unit": 7.3, "electronic_permittivity_tensor": [[21.5, 0, 0], [0, 21.5, 0], [0, 0, 35.0]], "born_charges_e": [{"site": "Te", "mean": 0.0, "tensor": [[2.22, 0, 0], [0, -2.22, 1.79], [0, 2.45, 0]]}]}, "measured": ["The measured electronic permittivity is 23, in the basal plane (quoted by KnowledgeDoor's Elements Handbook).", "The measured refractive index is 6.246, for light of 10 μm polarised along c, at room temperature (quoted by Durvasula and Murarka, GACIAC HB-84-01, 1984).", "The measured refractive index is 4.796, for light of 10 μm polarised in the basal plane, at room temperature (quoted by Durvasula and Murarka, GACIAC HB-84-01, 1984).", "An index that is measured with visible or near-infrared light lies above its long-wavelength limit, and the more so the nearer the light is to the gap.", "Measured: electronic permittivity 23 (in the basal plane, 298 K).", "Measured: electronic permittivity 38 (along c, 298 K).", "Measured: refractive index 4.8 (single crystal, at 10600 nm, light polarisation listed as parallel, [100] acoustic wave).", "Measured: size of the birefringence 1.45 (single crystal)."], "structure": {"cell": {"a": 4.466, "c": 5.949}, "sites": [["Te", "3a", 0.2649, 0, "1/3"]], "relaxed_in": "r²SCAN+rVV10", "starting_structure": "a measured one from the Crystallography Open Database"}, "ground_state": {"method": "r²SCAN+rVV10", "program": "dft", "energy_above_hull_meV_per_atom": 0, "magnetic_order": "none"}, "notes_on_the_results": {"notes": ["Where the gap without exact exchange is narrow or closed, as it is here, HSE06's electronic permittivity can be far off.", "Spin–orbit coupling more than halves the gap in r²SCAN+rVV10, so these values, which leave it out, may be far off.", "The remaining notes are on the crystal's structure and ground state.", "Learned potentials relaxed some other structures of this formula and put them higher, and DFT didn't calculate them, so one may still be lower.", "In r²SCAN+rVV10, a gap as narrow as this crystal's is often half the real one, or less."]}, "run_times": {"this_property": ["HSE06 single point (3 atoms, 100 k-points): 45 s on 16 vCPUs (Intel Xeon).", "HSE06 DFPT permittivity and Born charges with their ground state (3 atoms, 100 k-points, 1,960-point k-mesh for the field's response in a reduced basis, 18-point k-mesh for the exact exchange in that response): 5.4 min on 16 vCPUs (Intel Xeon).", "Together these used 98 vCPU-minutes."]}}